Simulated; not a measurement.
{"material": "amorphous SiO₂/largely crystalline HfO₂ with an oxide layer of 50% Mg and 50% Sc, at 10.9×10¹⁴ cations/cm²", "family": "thinner and thicker dipole layers between amorphous silica and largely crystalline hafnia", "design": {"dopant": "Sc", "codopant": "Mg", "share": 50, "cations": 12}, "added_cations_1e14_per_cm2": {"Mg": 5.44, "Sc": 5.44}, "method": "Learned potentials made this structure. NEP89 quenched the two films, and PET-MAD relaxed them, and then, with every mass set to 25 u, melted the middle of the stack at 5000 K, held it at 3200 K for 4.5 ps, cooled it to 1400 K in 9 ps and then to 100 K, and relaxed it. r²SCAN at 500 eV (PAW, Γ point, dipole correction) then relaxed it for up to 12 steps, towards 0.12 eV/Å. Atoms tagged 0 stayed where the potentials put them, and those tagged 2 moved as one body. The undoped stacks' and crystalline oxides' values were calculated beforehand in the DFT code, with the same PAW files. A threshold shift is the vacuum step of a blank, which is the same stack with a layer of HfO₂, less this stack's. The blank's layer has as many cations as this one. What HSE06 adds to the blank is taken from a blank with eight. No cell was tested for whether bonds still join the silica to the hafnia.", "check_against_measurements": "At this dose the method failed its check. With La, Al and Y, mean shifts from the blank were 0.37 V off, where predicting no shift gives 0.29, though the three came out in the measured order. From the stack with no layer, which wasn't the check's zero, they were 0.20 V off. The measured values were interpolated or scaled from other doses, and the other elements and quantities are unchecked at this one. Measured with Mg alone, in other stacks: −0.2 V (Ritzenthaler et al., ICICDT 2015) and −0.5 V (Sato et al., VLSI Symposium 2008), both at unknown doses. Measured with Sc alone, in other stacks: −0.05 V for a whole film of its oxide, with fixed charge taken out (Adachi et al., ECS Transactions 11(4), 157, 2007).", "limits": "There is no silicon channel, gate metal or fixed charge, and the layer was put at the interface by hand. The potentials have no explicit long-range electrostatics. PET-MAD's energies favour large dipoles more than r²SCAN's do, so it probably exaggerates differences between layers. The slab's free faces can set its gap. The melt's height is fixed by an assumed volume for each oxide, which the added thickness mostly repeats.", "note": "This is one small glass. Its step scatters from glass to glass by 0.6 to 1.2 V, depending on the layer, so only the mean of many is a prediction. A state's shares are as the DFT code divides it among the atoms, and another division would give other shares.", "zero_of_the_shifts": "The blank only adds HfO₂ to HfO₂, which should shift nothing, yet its vacuum step lies 0.41 ± 0.05 V from that of the stack with no layer, for an unknown cause. So the zero of these shifts is unsure by about that much, and those from the blank were mostly more negative than the measured ones.", "threshold_shift_of_all_cells_V": {"mean": -0.558, "standard_error": 0.078, "cells": 127, "mean_from_the_stack_with_no_layer": -0.146}, "r2SCAN": {"vacuum_step_hafnia_less_silica_eV": -1.214, "slab_gap_eV": 3.931, "highest_filled_state_shares": {"O": 0.95, "Si": 0.03, "Hf": 0.0, "Mg": 0.01, "Sc": 0.01}, "lowest_empty_state_shares": {"O": 0.46, "Si": 0.01, "Hf": 0.45, "Mg": 0.05, "Sc": 0.03}, "threshold_shift_V": -0.022, "largest_force_left_eV_per_angstrom": 1.524, "dopants": {"Mg": {"effective_coordination_number": 4.05, "oxygen_bond_angstrom": 2.048, "share_of_its_oxygens_on_Si": 0.22, "share_of_its_oxygens_on_Hf": 0.87}, "Sc": {"effective_coordination_number": 4.67, "oxygen_bond_angstrom": 2.064, "share_of_its_oxygens_on_Si": 0.52, "share_of_its_oxygens_on_Hf": 0.63}}, "Si_O_Si_bridges": 39, "oxygens_on_one_Si": 18, "O_O_bonds": 0}, "structure_from_the_learned_potentials": {"cell_angstrom": [10.5, 10.5, 29.0], "elements": "O Si O O Si Si O O O O O Si O Si O Si O O Si O O O O Si Si O Si O Si O Si O O O Si Si O O Si O O O Si O Si O Si Si Si O O O Si Si O O O Si O O O O O O O Si O O O O O O O O O Hf Hf O O O O O O O O Hf O O O O O O O Hf O O O O O O Hf Hf O O O O Hf O Hf Hf O O O Hf Hf O O O O Hf O O O Hf O Hf O O O Hf Hf Hf O Hf O Hf O Hf Hf Hf Hf O O Hf O Mg O Mg O Mg O O O Sc Sc O Sc O O Sc O Mg O Sc O Mg O O Sc O Mg", "tags": "100000110010011000101101101111001010101110010001001100001110001000001010212211122222122112221212211112211111122111121221112122222222221111221111111111111111111111111111111", "positions_angstrom": [[8.418, 9.271, 9.437], [5.124, 1.172, 6.059], [5.323, 3.706, 8.397], [8.865, 1.651, 5.761], [7.66, 2.62, 6.28], [10.136, 1.412, 6.732], [6.894, 5.59, 17.748], [3.408, 2.744, 11.5], [8.237, 4.099, 6.028], [4.528, 6.225, 8.403], [7.53, 3.139, 12.323], [8.641, 9.618, 7.888], [7.549, 8.554, 5.037], [0.489, 0.115, 16.674], [1.935, 4.804, 12.071], [0.167, 6.698, 8.423], [8.772, 8.165, 7.186], [3.753, 8.69, 8.864], [2.823, 9.921, 9.265], [9.89, 0.076, 7.61], [10.263, 1.172, 10.309], [1.915, 3.814, 17.291], [0.75, 8.021, 7.626], [8.118, 4.204, 11.185], [0.622, 8.245, 10.919], [2.434, 0.303, 7.922], [7.264, 8.751, 10.483], [9.031, 5.023, 12.29], [2.375, 3.854, 10.844], [3.334, 4.595, 9.815], [5.025, 7.752, 8.447], [9.002, 6.321, 5.218], [5.791, 1.934, 10.186], [10.246, 2.674, 7.76], [8.537, 7.198, 15.058], [6.013, 2.256, 8.593], [9.379, 0.417, 16.513], [3.163, 4.462, 6.999], [10.276, 2.59, 9.491], [8.952, 0.865, 12.61], [6.598, 10.087, 11.03], [3.552, 1.296, 5.678], [1.809, 5.321, 6.697], [7.5, 7.685, 11.658], [9.44, 5.14, 6.246], [1.423, 5.681, 8.25], [2.34, 0.419, 6.312], [10.288, 0.402, 11.828], [8.935, 7.883, 5.578], [7.305, 10.165, 7.164], [1.625, 9.209, 10.076], [1.114, 0.577, 12.715], [4.047, 4.688, 8.391], [1.264, 8.144, 6.077], [5.156, 1.198, 7.696], [0.493, 4.634, 5.976], [6.177, 7.845, 9.575], [4.428, 1.511, 11.102], [10.048, 7.013, 14.452], [9.471, 5.82, 7.724], [0.996, 1.225, 5.907], [10.416, 8.448, 5.174], [9.031, 3.48, 10.05], [2.024, 6.709, 5.831], [6.22, 2.295, 5.568], [6.49, 9.203, 6.116], [7.465, 2.416, 7.884], [5.609, 8.139, 6.971], [10.382, 7.16, 9.925], [2.268, 9.375, 5.79], [1.158, 3.271, 9.986], [5.518, 10.246, 5.381], [4.497, 5.048, 23.913], [0.568, 5.074, 20.343], [6.982, 10.296, 22.146], [8.456, 3.297, 23.532], [6.511, 6.505, 19.515], [0.214, 6.142, 17.93], [1.598, 1.128, 16.052], [1.732, 3.293, 22.147], [4.499, 8.545, 23.91], [6.979, 3.298, 22.15], [9.704, 3.305, 21.945], [4.5, 1.546, 23.91], [4.579, 6.683, 18.757], [5.867, 5.048, 22.44], [4.457, 10.299, 21.953], [4.235, 7.533, 11.68], [4.71, 3.641, 17.77], [1.732, 6.793, 22.149], [2.057, 1.541, 23.96], [9.752, 1.549, 23.899], [8.094, 0.441, 18.737], [0.618, 5.044, 22.432], [0.704, 9.274, 15.777], [7.311, 8.548, 23.961], [2.056, 5.041, 23.962], [0.513, 1.463, 20.273], [5.939, 8.397, 20.277], [5.574, 1.534, 20.189], [1.138, 3.399, 19.312], [0.621, 8.543, 22.43], [4.453, 6.799, 21.954], [2.953, 4.599, 19.574], [5.796, 4.868, 20.329], [2.853, 2.049, 19.179], [8.218, 3.992, 14.15], [8.74, 7.102, 16.697], [3.109, 6.627, 12.886], [0.622, 1.543, 22.429], [7.312, 1.546, 23.96], [4.776, 0.773, 17.459], [1.841, 5.648, 14.606], [8.152, 9.137, 17.108], [4.488, 3.243, 19.823], [2.057, 8.545, 23.96], [0.616, 8.675, 20.338], [6.981, 6.796, 22.15], [1.734, 10.294, 22.144], [8.92, 5.142, 17.662], [7.909, 8.686, 15.1], [2.637, 7.228, 17.125], [9.75, 5.049, 23.906], [9.718, 10.28, 19.773], [9.752, 8.545, 23.901], [8.458, 6.795, 23.534], [4.452, 3.302, 21.955], [9.704, 6.798, 21.945], [7.31, 5.046, 23.963], [3.202, 3.292, 23.539], [8.458, 10.295, 23.53], [5.869, 1.546, 22.439], [9.707, 10.297, 21.945], [3.204, 10.293, 23.536], [9.058, 8.531, 18.869], [3.286, 5.35, 17.683], [6.246, 8.873, 17.587], [10.273, 6.877, 19.74], [3.204, 6.793, 23.539], [5.87, 8.547, 22.438], [5.421, 10.311, 19.039], [0.704, 10.415, 18.281], [8.515, 5.938, 19.537], [1.398, 7.355, 15.603], [1.254, 7.288, 12.079], [1.764, 10.098, 14.188], [7.669, 5.876, 14.621], [2.163, 0.224, 19.731], [3.592, 0.417, 10.304], [4.702, 7.672, 17.003], [3.408, 2.968, 15.075], [6.884, 4.994, 10.599], [8.13, 3.664, 16.367], [5.928, 6.478, 11.507], [0.261, 5.536, 13.112], [5.103, 1.389, 12.58], [5.998, 4.44, 16.352], [6.269, 3.386, 14.627], [4.646, 5.26, 12.937], [7.128, 1.103, 12.058], [2.656, 8.2, 14.3], [1.523, 3.68, 15.256], [3.641, 9.522, 19.368], [3.368, 2.063, 16.935], [10.215, 3.958, 14.428], [3.91, 7.79, 20.217], [4.627, 5.835, 16.201], [9.83, 3.38, 18.361], [4.597, 3.323, 13.539], [10.082, 9.284, 11.566], [8.686, 2.018, 17.478]]}, "structure_after_r2SCAN": {"cell_angstrom": [10.5, 10.5, 29.0], "elements": "O Si O O Si Si O O O O O Si O Si O Si O O Si O O O O Si Si O Si O Si O Si O O O Si Si O O Si O O O Si O Si O Si Si Si O O O Si Si O O O Si O O O O O O O Si O O O O O O O O O Hf Hf O O O O O O O O Hf O O O O O O O Hf O O O O O O Hf Hf O O O O Hf O Hf Hf O O O Hf Hf O O O O Hf O O O Hf O Hf O O O Hf Hf Hf O Hf O Hf O Hf Hf Hf Hf O O Hf O Mg O Mg O Mg O O O Sc Sc O Sc O O Sc O Mg O Sc O Mg O O Sc O Mg", "tags": "100000110010011000101101101111001010101110010001001100001110001000001010212211122222122112221212211112211111122111121221112122222222221111221111111111111111111111111111111", "positions_angstrom": [[8.414, 9.243, 9.432], [5.124, 1.172, 6.059], [5.323, 3.706, 8.397], [8.865, 1.651, 5.761], [7.66, 2.62, 6.28], [10.136, 1.412, 6.732], [6.559, 6.438, 16.723], [3.401, 2.719, 11.294], [8.237, 4.099, 6.028], [4.528, 6.225, 8.403], [7.718, 3.099, 12.021], [8.641, 9.618, 7.888], [7.549, 8.554, 5.037], [0.117, 0.876, 15.833], [1.652, 4.581, 12.003], [0.167, 6.698, 8.423], [8.772, 8.165, 7.186], [3.753, 8.69, 8.864], [2.876, 9.96, 9.234], [9.89, 0.076, 7.61], [9.909, 1.29, 10.207], [1.616, 4.456, 16.562], [0.75, 8.021, 7.626], [8.017, 4.291, 10.888], [0.685, 8.397, 10.839], [2.434, 0.303, 7.922], [7.274, 8.826, 10.522], [8.923, 5.262, 11.862], [2.264, 3.798, 10.745], [3.248, 4.632, 9.781], [5.025, 7.752, 8.447], [9.002, 6.321, 5.218], [5.817, 1.938, 10.155], [10.246, 2.674, 7.76], [8.112, 7.879, 13.761], [6.013, 2.256, 8.593], [9.015, 1.26, 15.737], [3.163, 4.462, 6.999], [10.17, 2.665, 9.409], [9.089, 0.934, 12.703], [6.708, 10.192, 11.094], [3.552, 1.296, 5.678], [1.809, 5.321, 6.697], [7.569, 7.799, 11.755], [9.44, 5.14, 6.246], [1.423, 5.681, 8.25], [2.34, 0.419, 6.312], [10.263, 0.556, 11.669], [8.935, 7.883, 5.578], [7.305, 10.165, 7.164], [1.592, 9.353, 9.946], [1.21, 0.874, 12.224], [4.047, 4.688, 8.391], [1.264, 8.144, 6.077], [5.156, 1.198, 7.696], [0.493, 4.634, 5.976], [6.145, 7.936, 9.645], [4.493, 1.493, 11.048], [9.724, 7.493, 13.539], [9.471, 5.82, 7.724], [0.996, 1.225, 5.907], [10.416, 8.448, 5.174], [9.009, 3.745, 9.741], [2.024, 6.709, 5.831], [6.22, 2.295, 5.568], [6.49, 9.203, 6.116], [7.465, 2.416, 7.884], [5.609, 8.139, 6.971], [10.455, 7.198, 9.947], [2.268, 9.375, 5.79], [1.142, 3.138, 9.832], [5.518, 10.246, 5.381], [4.298, 5.907, 22.934], [0.343, 5.981, 19.335], [6.783, 11.156, 21.166], [8.258, 4.156, 22.553], [6.199, 7.401, 18.442], [-0.186, 6.986, 16.839], [1.33, 1.75, 15.184], [1.533, 4.153, 21.168], [4.3, 9.405, 22.931], [6.78, 4.157, 21.171], [9.505, 4.165, 20.966], [4.301, 2.406, 22.931], [4.275, 7.496, 17.791], [5.668, 5.907, 21.461], [4.258, 11.158, 20.974], [4.565, 8.095, 12.152], [4.447, 4.509, 16.832], [1.533, 7.653, 21.17], [1.858, 2.401, 22.981], [9.553, 2.408, 22.92], [7.717, 1.259, 18.058], [0.419, 5.903, 21.453], [0.185, 9.888, 15.143], [7.112, 9.407, 22.982], [1.857, 5.901, 22.983], [0.284, 2.28, 19.351], [5.713, 9.265, 19.318], [5.398, 2.411, 19.253], [0.868, 4.168, 18.473], [0.422, 9.402, 21.45], [4.254, 7.658, 20.975], [2.725, 5.406, 18.691], [5.6, 5.739, 19.348], [2.686, 2.818, 18.364], [8.038, 4.394, 13.632], [8.362, 7.838, 15.515], [3.21, 7.254, 13.2], [0.423, 2.402, 21.45], [7.113, 2.405, 22.981], [4.699, 1.539, 16.572], [1.521, 6.261, 14.381], [7.888, 9.795, 16.006], [4.313, 4.126, 18.884], [1.858, 9.404, 22.981], [0.374, 9.491, 19.38], [6.782, 7.656, 21.171], [1.535, 11.154, 21.164], [8.564, 5.924, 16.739], [7.597, 9.459, 13.979], [2.087, 7.956, 16.708], [9.551, 5.908, 22.927], [9.454, 11.09, 18.833], [9.553, 9.404, 22.922], [8.259, 7.654, 22.554], [4.253, 4.161, 20.976], [9.506, 7.657, 20.965], [7.111, 5.906, 22.984], [3.003, 4.152, 22.56], [8.259, 11.154, 22.551], [5.67, 2.405, 21.459], [9.509, 11.157, 20.965], [3.005, 11.152, 22.557], [8.916, 9.36, 17.75], [2.916, 6.108, 16.781], [6.065, 9.619, 16.693], [10.007, 7.726, 18.769], [3.005, 7.652, 22.56], [5.671, 9.406, 21.459], [5.353, 11.126, 18.176], [0.437, 11.293, 17.421], [8.222, 6.863, 18.548], [0.65, 7.875, 15.26], [1.5, 7.503, 11.935], [1.747, 10.61, 13.841], [7.193, 6.396, 13.737], [1.978, 0.989, 18.844], [3.703, 0.357, 10.283], [3.953, 8.746, 16.182], [3.167, 3.541, 14.475], [6.643, 5.031, 10.594], [7.736, 4.358, 15.713], [5.866, 6.594, 11.655], [0.186, 5.882, 12.632], [5.083, 1.484, 12.55], [5.636, 5.36, 15.291], [6.095, 3.821, 14.024], [4.443, 5.581, 12.82], [7.194, 1.022, 12.361], [2.549, 8.894, 14.35], [1.259, 4.053, 14.62], [3.462, 10.31, 18.286], [3.195, 2.731, 16.274], [9.963, 4.498, 14.092], [3.593, 8.596, 19.239], [4.185, 6.839, 15.247], [9.529, 4.233, 17.583], [4.423, 3.575, 13.054], [10.123, 9.414, 11.476], [8.296, 2.813, 16.855]]}, "run_times": ["melt and quench of 2 cells with the learned potential PET-MAD, 64 runs (171 atoms): 2,186 to 6,576 s each on 4 vCPUs (AMD EPYC, Intel Xeon).", "r²SCAN relaxation, 127 runs (171 atoms): 106 to 808 s each on 16 vCPUs (AMD EPYC, Intel Xeon).", "HSE06 single point, 4 runs (171 atoms): 643 to 748 s each on 16 vCPUs (AMD EPYC)."]}